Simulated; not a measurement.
{"formula": "In2(HPO3)3", "space_group": "P6_3/m", "property": "effective masses", "method": {"name": "r²SCAN without spin–orbit coupling or phonons, as the bare bands' conductivity masses, averaged over each edge's carriers at 300 K", "program": "The DFT code and BoltzTraP2 26.3.1", "known_error": "We have no test on bands as narrow as its holes', whose masses depend strongly on the functional, and whose real carriers often hop as small polarons, while in our tests the electrons' masses of 12 semiconductors were 8% off HSE06's."}, "notes": ["A carrier's mass is the harmonic mean over directions.", "The distance to the next band is the least at one k-point, among the states within 0.1 eV of the edge.", "Coordinates of k are in the reciprocal axes of the conventional cell.", "The remaining notes are on the crystal's structure and ground state.", "The gap in r²SCAN is typically 20 to 30% too narrow, by our tests."], "caution": "Some of these results are doubtful; see the notes after them.", "structure": {"cell": {"a": 8.318, "c": 7.731}, "sites": [["In", "4f", "1/3", "2/3", 0.0432], ["H", "6h", 0.0293, 0.1863, 0.25], ["P", "6h", 0.3483, 0.0404, 0.25], ["O", "6h", 0.1301, 0.5073, 0.25], ["O", "12i", 0.1508, 0.7292, 0.5844]], "relaxed_in": "r²SCAN", "starting_structure": "a measured one from the Crystallography Open Database"}, "values": {"electron_mass_mₑ": 1.0, "electron_masses_by_direction_mₑ": {"in the ab plane": 0.96, "along c": 1.2}, "electron_density_of_states_mass_mₑ": 0.99, "effective_density_of_conduction_states_at_300_K_per_cm3": 2.5e+19, "conduction_bottom_at": "Γ", "distance_to_the_next_conduction_band_eV": 0.66, "hole_mass_mₑ": 29, "hole_masses_by_direction_mₑ": {"in the ab plane": 37, "along c": 20}, "hole_density_of_states_mass_mₑ": 34, "effective_density_of_valence_states_at_300_K_per_cm3": 5e+21, "valence_top_at": "M", "distance_to_the_next_valence_band_eV": 0.0}, "ground_state": {"method": "r²SCAN", "program": "dft", "energy_above_hull_meV_per_atom": 0, "magnetic_order": "none"}, "notes_on_the_results": {"notes": ["Two bands meet at the valence top, to within 5 meV.", "HSE06 puts the valence top near k = (0.33, 0, 0.33), so the holes' masses may differ from these."]}, "run_times": {"this_property": ["r²SCAN single point with band energies, 5 runs (34 atoms, 3×3×3 k-mesh): from 7 s (bands at 12 k-points) to 45 s (bands at 320 k-points) on 16 vCPUs (AMD EPYC), summing to 2.0 min.", "BoltzTraP2, band interpolation and Boltzmann transport (34 atoms, 11 bands, 100 irreducible k-points): 6 s on 4 vCPUs (AMD EPYC).", "Together these used 33 vCPU-minutes."]}}